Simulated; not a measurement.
{"formula": "WRh2Zn2", "space_group": "Cmmm", "property": "Bader charges", "method": {"name": "r²SCAN, with Bader's analysis of the density", "program": "our DFT code", "known_error": "In our tests on over 100 crystals, our DFT code's and VASP's mean charges of an element differed by 0.01 e in the median, and by about 0.3 e at most, in perchlorates, where our DFT code's match a calculation with all the electrons."}, "notes": ["A Bader charge is not an oxidation state: in a salt it's usually smaller, and in an alloy it also counts how the atoms share the space.", "Our own script averages the atoms' charges, and gives any maximum of the density on a bond between two like atoms of a non-metal or metalloid to those atoms.", "Electrons between the atoms, as in an electride, count as an atom's unless the density has a maximum there.", "The values leave out spin–orbit coupling."], "values": {"mean_charges_e": {"W": 0.83, "Rh": -0.63, "Zn": 0.22}, "mean_basin_volumes_Å3": {"W": 13.5, "Rh": 15.8, "Zn": 14.0}}, "structure": {"cell": {"a": 2.79, "b": 18.692, "c": 2.806}, "sites": [["W", "2a", 0, 0, 0], ["Rh", "4j", 0, 0.4024, 0.5], ["Zn", "4i", 0, 0.1896, 0]], "relaxed_in": "r²SCAN", "starting_structure": "a calculated one from the Alexandria database"}, "ground_state": {"method": "r²SCAN", "program": "our DFT code", "energy_above_hull_meV_per_atom": 131, "magnetic_order": "none"}, "run_times": {"this_property": ["Our DFT code, r²SCAN single point with Bader charges (5 atoms, 1,440 k-points): 20 s on 4 vCPUs (AMD EPYC)."]}}